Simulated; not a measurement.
{"formula": "Sc2CuGa3", "space_group": "Pmm2", "property": "optical response and colour of a metal", "method": {"name": "r²SCAN", "program": "dft", "known_error": "In our tests on 21 metals, its reflectance near 633 nm missed the measured one by 4 percentage points in the median, but by 19 to 28 in copper, TiN and AuAl₂, and in an earlier test by 38 in VN."}, "notes": ["The spectrum is that of independent particles, without local fields or spin–orbit coupling. The free electrons' damping isn't calculated, but taken as 0.1 eV. The transitions between bands are smeared by 0.1 eV, and their lifetimes, which would smooth peaks and dips, are left out.", "A reflectance is a flat surface's at normal incidence, and the colour is that of its mirror reflection in daylight. They and ε are means over polarisations. The film is free-standing and has that mean ε, and the sunlight is AM1.5G. The sphere is far smaller than the wavelength, and a value for a range is a mean over photon energy. The dip is the lowest clear local minimum from 390 to 750 nm, and its place is only rough.", "The lowest plasmon is taken as the first energy at which ε₁ rises through zero with an ε₂ under 2, or under 5 if that zero is sharp. The strongest peak of energy loss can lie far higher. Over 8 eV ε₁ often grazes zero, so the plasmon can be many eV wide, and another zero could have counted. Its energy hasn't been tested against measurement."], "values": {"unscreened_plasma_energy_of_free_electrons_eV": 4.55, "least_unscreened_plasma_energy_over_polarisations_eV": 3.9, "polarisation_of_plasmon_and_onset": "along a", "lowest_plasmon_eV": 14.41, "interband_onset_eV": null, "reflectance_percent": {"450 nm": 44, "550 nm": 50, "633 nm": 54, "650 nm": 54}, "permittivity_at_633_nm": {"ε1": -0.38, "ε2": 18}, "dip_in_reflectance": {"wavelength_nm": 420, "reflectance_percent": 44}, "interband_ε2": {"0.5 eV": 39, "0.75 eV": 29, "1 eV": 23, "1.25 eV": 25, "1.5 eV": 20, "2 eV": 18, "3 eV": 14, "5 eV": 12}, "plasmonic_quality_−ε1/ε2_at_633_nm": 0.02, "colour_CIELAB": {"L*": 76, "a*": 1, "b*": 6, "C*": 6}, "sunlight_absorbed_by_an_opaque_piece_percent": 45, "daylight_through_a_10_nm_film_percent": 28, "width_of_hyperbolic_range_eV": 0.0, "absorption_of_a_small_sphere_in_water_um2_per_um3": {"400 to 700 nm": 16, "700 to 1350 nm": 5.8}, "mean_interband_ε2_from_800_to_2500_nm": 27}, "structure": {"cell": {"a": 3.269, "b": 4.245, "c": 7.352}, "sites": [["Sc", "1a", 0, 0, 0], ["Sc", "1b", 0, 0.5, 0.4952], ["Cu", "1c", 0.5, 0, 0.3269], ["Ga", "1c", 0.5, 0, 0.6531], ["Ga", "1d", 0.5, 0.5, 0.1735], ["Ga", "1d", 0.5, 0.5, 0.8334]], "relaxed_in": "r²SCAN", "starting_structure": "a calculated one from the Materials Project"}, "ground_state": {"method": "r²SCAN", "program": "dft", "energy_above_hull_meV_per_atom": 31, "magnetic_order": "none"}, "notes_on_the_results": {"notes": ["The free electrons' plasma energy is 4.55 eV (5.5 along a, 4.1 along b and 3.9 along c). The plasmon is given for light polarised along a, where the crystal conducts best. That polarisation's ε₁ first rises through zero at 2.66 eV, but with an ε₂ of 11 that is too damped to count as a plasmon. The lowest zero that is sharp, or has little loss, is the plasmon at 14.41 eV.", "For light polarised along a, the ε₂ of the transitions between bands is already over 1 at 0.3 eV, the lowest energy that is looked at, so no onset is given. A clear window, in which it stays under 1 just above the plasmon, is looked for only where the plasmon lies under 5 eV.", "At 633 nm, by axis, ε is −7.2 + 18i along a, 2.0 + 19i along b and 4.0 + 19i along c. Depending on the polarisation, it reflects 61% along a, 51% along b and 49% along c, a contrast of 11 points by the unrounded values.", "The absorption of a small sphere of it in water has no strong, clear peak between 0.5 and 5 eV, but rises to 44 μm² per μm³ by 5 eV. The sphere's plasmon needs ε₁ near −3.5 and a small ε₂.", "From 1.04 eV to 2.65 eV, ε₁ is negative for one polarisation and positive for another, and that is the widest of several such stretches. But to count as hyperbolic it has to be larger in size than ε₂ in both, and no such range is 0.05 eV wide. Within that stretch it comes nearest at 1.56 eV, where ε is −9.6 + 21i along a, 7.5 + 20i along b and 6.0 + 20i along c.", "The remaining notes are on the crystal's structure and ground state.", "The crystal lies 31 meV per atom above another structure of this formula, one built by analogy with a form of Lu₂CuGa₃, in space group P3m1."]}, "run_times": {"this_property": ["r²SCAN single point with independent-particle optics (6 atoms, 540 k-points, 41 empty bands, k·p interpolation between the k-points): 44 min on 4 vCPUs (Intel Xeon 6975P-C)."]}}